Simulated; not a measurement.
{"material": "amorphous SiO₂/largely crystalline HfO₂ with an oxide layer of 50% Sr and 50% Ti", "family": "dipole layers between amorphous silica and largely crystalline hafnia", "design": {"dopant": "Sr", "codopant": "Ti", "share": 50}, "added_cations_1e14_per_cm2": {"Sr": 3.63, "Ti": 3.63}, "method": "Learned potentials made this structure. NEP89 quenched the two films, and PET-MAD relaxed them, and then, with every mass set to 25 u, melted the middle of the stack at 5000 K, held it at 3200 K for 4.5 ps, cooled it to 1400 K in 9 ps and then to 100 K, and relaxed it. r²SCAN at 500 eV (PAW, Γ point, dipole correction) then relaxed it for up to 12 steps, towards 0.12 eV/Å. Atoms tagged 0 stayed where the potentials put them, and those tagged 2 moved as one body. The undoped stacks' and crystalline oxides' values were calculated beforehand in the DFT code, with the same PAW files. A threshold shift is the vacuum step of a blank, which is the same stack with a layer of HfO₂, less this stack's.", "check_against_measurements": "This method missed its check: for six elements, differences between mean shifts were 0.32 V off, where 0.25 was allowed and predicting no change gives 0.44. That supports a large change's direction, and not its size. The other quantities are unchecked. Measured with Sr alone, in other stacks: the most negative of five caps of unknown dose (Kirsch et al., Applied Physics Letters, 2008), whose shifts were 0.25 to 0.6 V in size (Sivasubramani et al., VLSI Symposium 2007). Measured with Ti alone, in other stacks: about +0.25 V for 1 nm of its oxide (Maeng et al., Applied Physics Letters 96, 082905, 2010).", "limits": "There is no silicon channel, gate metal or fixed charge, and the layer was put at the interface by hand. The potentials have no explicit long-range electrostatics. PET-MAD's energies favour large dipoles more than r²SCAN's do, so it probably exaggerates differences between layers. The slab's free faces can set its gap. The melt's height is fixed by an assumed volume for each oxide, which the added thickness mostly repeats.", "note": "This is one small glass. Its step scatters from glass to glass by 0.6 to 1.2 V, depending on the layer, so only the mean of many is a prediction. A state's shares are as the DFT code divides it among the atoms, and another division would give other shares.", "zero_of_the_shifts": "The blank only adds HfO₂ to HfO₂, which should shift nothing, yet its vacuum step lies 0.26 ± 0.05 V from that of the stack with no layer, for an unknown cause. So the zero of these shifts is unsure by about that much, and those from the blank were mostly more negative than the measured ones.", "threshold_shift_of_all_cells_V": {"mean": -0.597, "standard_error": 0.075, "cells": 128, "mean_from_the_stack_with_no_layer": -0.332}, "r2SCAN": {"vacuum_step_hafnia_less_silica_eV": -1.055, "slab_gap_eV": 3.559, "highest_filled_state_shares": {"O": 0.92, "Si": 0.01, "Hf": 0.02, "Ti": 0.0, "Sr": 0.04}, "lowest_empty_state_shares": {"O": 0.24, "Si": 0.0, "Hf": 0.05, "Ti": 0.71, "Sr": 0.0}, "threshold_shift_V": 0.307, "largest_force_left_eV_per_angstrom": 0.119, "dopants": {"Sr": {"effective_coordination_number": 4.89, "oxygen_bond_angstrom": 2.512, "share_of_its_oxygens_on_Si": 0.38, "share_of_its_oxygens_on_Hf": 0.44}, "Ti": {"effective_coordination_number": 4.01, "oxygen_bond_angstrom": 1.839, "share_of_its_oxygens_on_Si": 0.06, "share_of_its_oxygens_on_Hf": 0.69}}, "Si_O_Si_bridges": 46, "oxygens_on_one_Si": 4, "O_O_bonds": 0}, "structure_from_the_learned_potentials": {"cell_angstrom": [10.5, 10.5, 29.0], "elements": "O Si Si O Si Si O O O O O O O O Si Si O Si O O Si O Si O O O O O O O O O Si Si Si Si O Si O O O O O O O O O Si Si Si O O Si O Si Si Si O O Si O Si O O O O O O O O Si O O O O Hf O Hf Hf O O Hf O O Hf O O O O O O O O O Hf O O O O Hf Hf O Hf Hf Hf O O Hf O Hf O O Hf Hf Hf O Hf O Hf Hf O Hf O O O O O O O O O O O O Hf O O Hf O O Hf Hf O O O O Ti Sr O Ti O O O O Sr O O Sr O Ti O Sr O Ti", "tags": "00111101010010011110101010000111100000111001111110000100010111100000100121211221211121122222111212121221122221222221121211111112212111122221121211111111111111111111", "positions_angstrom": [[3.792, 8.636, 7.679], [7.759, 6.128, 5.946], [9.565, 1.327, 9.498], [8.132, 9.294, 11.642], [10.455, 8.81, 8.959], [2.16, 9.462, 11.03], [2.529, 9.743, 5.75], [4.118, 4.954, 9.833], [0.84, 8.974, 7.553], [9.614, 7.411, 8.968], [9.82, 1.981, 8.081], [0.315, 0.647, 6.061], [1.044, 8.665, 10.178], [5.934, 2.507, 5.655], [5.158, 8.145, 8.42], [6.883, 10.23, 11.636], [8.633, 3.362, 12.294], [3.184, 1.188, 9.103], [5.805, 2.836, 10.008], [5.305, 6.587, 8.038], [0.697, 1.374, 12.068], [7.894, 6.068, 7.557], [5.742, 5.225, 12.378], [7.062, 10.428, 5.61], [8.31, 2.28, 10.084], [6.581, 5.103, 5.498], [7.075, 1.338, 7.807], [5.059, 8.904, 5.372], [7.426, 7.683, 5.537], [5.094, 8.317, 9.993], [5.576, 9.412, 12.308], [6.389, 0.308, 10.186], [8.116, 3.827, 10.806], [0.003, 4.905, 6.084], [1.467, 10.311, 6.834], [2.9, 5.617, 5.879], [6.392, 8.9, 7.677], [5.436, 4.038, 5.963], [6.226, 5.364, 13.92], [7.488, 7.43, 16.04], [0.304, 1.61, 10.506], [0.161, 3.307, 5.931], [8.515, 2.015, 5.758], [5.135, 6.714, 12.068], [1.326, 10.312, 12.146], [9.776, 1.106, 12.9], [3.171, 2.523, 10.086], [8.405, 1.974, 13.117], [6.084, 1.471, 9.106], [7.073, 1.446, 6.189], [10.377, 5.223, 7.683], [4.625, 1.343, 8.387], [3.629, 8.592, 6.043], [8.895, 4.858, 9.794], [6.535, 8.962, 6.038], [9.963, 1.967, 6.461], [4.356, 5.309, 8.302], [4.64, 4.007, 12.092], [9.2, 5.596, 5.363], [4.398, 3.513, 10.546], [3.064, 10.441, 10.131], [4.772, 8.194, 11.564], [9.562, 10.186, 9.233], [1.372, 5.433, 5.411], [4.016, 4.548, 5.292], [2.956, 5.472, 7.504], [5.168, 4.098, 7.578], [2.117, 0.875, 7.908], [1.634, 2.388, 12.769], [3.246, 7.139, 5.471], [9.157, 5.873, 8.536], [7.119, 1.038, 12.673], [4.302, 7.368, 23.708], [6.443, 6.654, 18.639], [0.805, 10.182, 23.664], [6.25, 0.17, 19.322], [4.387, 1.01, 19.319], [0.804, 3.562, 22.174], [4.305, 8.814, 22.186], [7.784, 4.228, 19.968], [6.056, 4.977, 21.692], [2.666, 5.109, 19.615], [2.778, 6.556, 18.047], [2.446, 1.394, 17.798], [4.303, 3.561, 22.176], [10.246, 1.77, 16.659], [10.092, 4.576, 15.09], [6.056, 10.227, 21.702], [0.803, 4.928, 23.648], [7.802, 10.181, 23.663], [7.806, 4.929, 23.649], [2.554, 4.976, 21.693], [3.814, 3.397, 15.802], [7.363, 4.64, 16.441], [2.625, 10.445, 19.43], [7.801, 2.124, 23.704], [4.361, 6.278, 19.932], [7.801, 7.368, 23.707], [6.29, 1.347, 17.605], [6.053, 6.224, 23.278], [7.813, 7.964, 17.999], [4.302, 2.122, 23.707], [0.804, 8.816, 22.189], [0.887, 2.596, 18.292], [9.632, 5.062, 19.589], [2.555, 2.447, 21.891], [9.554, 7.701, 21.897], [7.804, 8.815, 22.187], [9.553, 10.228, 21.707], [5.874, 4.861, 19.528], [6.053, 7.701, 21.896], [2.553, 10.228, 21.704], [9.553, 6.222, 23.279], [9.552, 0.98, 23.288], [2.553, 6.223, 23.278], [0.826, 9.024, 20.009], [0.924, 7.676, 18.418], [0.804, 2.124, 23.703], [9.513, 10.39, 19.686], [6.053, 0.976, 23.285], [0.718, 7.162, 13.753], [8.922, 3.484, 16.114], [2.25, 4.072, 17.855], [0.704, 1.033, 19.557], [0.812, 3.727, 20.04], [6.912, 4.85, 11.294], [7.857, 9.022, 19.906], [9.553, 2.449, 21.893], [4.308, 10.18, 23.66], [6.048, 9.149, 17.919], [4.305, 4.927, 23.649], [0.578, 7.348, 16.466], [2.623, 9.019, 17.978], [4.989, 4.192, 17.833], [4.503, 7.698, 18.525], [9.554, 4.976, 21.691], [6.052, 2.448, 21.892], [7.802, 3.563, 22.174], [2.554, 7.702, 21.896], [4.215, 3.749, 20.145], [4.43, 2.034, 17.374], [2.554, 0.978, 23.286], [4.814, 6.535, 16.383], [0.804, 7.368, 23.708], [9.791, 3.922, 17.939], [9.675, 9.393, 17.851], [6.469, 5.989, 15.664], [2.698, 8.386, 15.414], [0.931, 6.214, 19.79], [0.683, 6.096, 15.099], [4.254, 9.029, 20.017], [3.176, 8.461, 11.822], [2.461, 5.722, 15.321], [9.333, 6.792, 18.605], [2.246, 1.801, 14.907], [8.12, 2.276, 14.677], [8.766, 9.985, 15.238], [6.483, 0.264, 15.353], [8.02, 1.111, 19.579], [10.107, 10.396, 16.231], [4.241, 0.747, 15.861], [9.829, 9.014, 13.194], [1.03, 10.088, 15.24], [3.543, 4.946, 16.612]]}, "structure_after_r2SCAN": {"cell_angstrom": [10.5, 10.5, 29.0], "elements": "O Si Si O Si Si O O O O O O O O Si Si O Si O O Si O Si O O O O O O O O O Si Si Si Si O Si O O O O O O O O O Si Si Si O O Si O Si Si Si O O Si O Si O O O O O O O O Si O O O O Hf O Hf Hf O O Hf O O Hf O O O O O O O O O Hf O O O O Hf Hf O Hf Hf Hf O O Hf O Hf O O Hf Hf Hf O Hf O Hf Hf O Hf O O O O O O O O O O O O Hf O O Hf O O Hf Hf O O O O Ti Sr O Ti O O O O Sr O O Sr O Ti O Sr O Ti", "tags": "00111101010010011110101010000111100000111001111110000100010111100000100121211221211121122222111212121221122221222221121211111112212111122221121211111111111111111111", "positions_angstrom": [[3.792, 8.636, 7.679], [7.759, 6.128, 5.946], [9.569, 1.306, 9.483], [8.101, 9.145, 11.541], [10.447, 8.81, 8.952], [2.196, 9.456, 11.012], [2.529, 9.743, 5.75], [4.12, 4.917, 9.825], [0.84, 8.974, 7.553], [9.626, 7.405, 8.969], [9.82, 1.981, 8.081], [0.315, 0.647, 6.061], [1.012, 8.698, 10.204], [5.934, 2.507, 5.655], [5.158, 8.145, 8.42], [6.873, 10.107, 11.558], [8.563, 3.27, 12.285], [3.19, 1.167, 9.095], [5.811, 2.789, 10.018], [5.305, 6.587, 8.038], [0.675, 1.36, 12.023], [7.894, 6.068, 7.557], [5.741, 5.135, 12.358], [7.062, 10.428, 5.61], [8.314, 2.241, 10.067], [6.581, 5.103, 5.498], [7.075, 1.338, 7.807], [5.059, 8.904, 5.372], [7.426, 7.683, 5.537], [5.098, 8.244, 9.997], [5.579, 9.315, 12.292], [6.364, 0.219, 10.125], [8.108, 3.789, 10.791], [0.003, 4.905, 6.084], [1.467, 10.311, 6.834], [2.9, 5.617, 5.879], [6.392, 8.9, 7.677], [5.436, 4.038, 5.963], [6.269, 5.172, 13.876], [7.593, 7.127, 15.877], [0.35, 1.56, 10.442], [0.161, 3.307, 5.931], [8.515, 2.015, 5.758], [5.109, 6.635, 12.111], [1.441, 10.349, 12.147], [9.729, 0.955, 12.724], [3.164, 2.48, 10.098], [8.374, 1.822, 13.022], [6.084, 1.435, 9.104], [7.073, 1.446, 6.189], [10.377, 5.223, 7.683], [4.625, 1.343, 8.387], [3.629, 8.592, 6.043], [8.892, 4.834, 9.782], [6.535, 8.962, 6.038], [9.963, 1.967, 6.461], [4.356, 5.309, 8.302], [4.632, 3.938, 12.077], [9.2, 5.596, 5.363], [4.394, 3.473, 10.531], [3.115, 10.385, 10.084], [4.765, 8.103, 11.56], [9.537, 10.171, 9.2], [1.372, 5.433, 5.411], [4.016, 4.548, 5.292], [2.956, 5.472, 7.504], [5.168, 4.098, 7.578], [2.117, 0.875, 7.908], [1.502, 2.421, 12.791], [3.246, 7.139, 5.471], [9.157, 5.873, 8.536], [7.09, 0.917, 12.56], [4.436, 6.919, 23.492], [6.582, 6.217, 18.4], [0.939, 9.733, 23.447], [6.338, -0.261, 19.153], [4.483, 0.583, 19.125], [0.938, 3.113, 21.957], [4.439, 8.365, 21.97], [7.917, 3.802, 19.757], [6.19, 4.528, 21.476], [2.799, 4.653, 19.404], [2.884, 6.096, 17.855], [2.561, 0.932, 17.587], [4.437, 3.112, 21.959], [10.381, 1.368, 16.437], [10.159, 4.259, 14.914], [6.19, 9.778, 21.486], [0.937, 4.478, 23.432], [7.936, 9.732, 23.447], [7.94, 4.48, 23.432], [2.688, 4.527, 21.476], [3.882, 2.982, 15.594], [7.53, 4.327, 16.344], [2.742, 9.992, 19.222], [7.935, 1.675, 23.488], [4.498, 5.84, 19.721], [7.935, 6.919, 23.491], [6.383, 0.964, 17.448], [6.187, 5.775, 23.062], [7.958, 7.568, 17.85], [4.436, 1.673, 23.49], [0.938, 8.366, 21.972], [1.015, 2.146, 18.081], [9.772, 4.63, 19.394], [2.689, 1.998, 21.675], [9.688, 7.252, 21.681], [7.938, 8.366, 21.971], [9.687, 9.778, 21.491], [6.014, 4.435, 19.306], [6.187, 7.252, 21.679], [2.687, 9.779, 21.488], [9.687, 5.773, 23.062], [9.686, 0.531, 23.071], [2.687, 5.774, 23.062], [0.948, 8.58, 19.788], [1.052, 7.216, 18.218], [0.938, 1.675, 23.487], [9.633, 9.969, 19.481], [6.187, 0.527, 23.069], [0.759, 6.837, 13.53], [9.05, 3.151, 15.969], [2.377, 3.614, 17.638], [0.821, 0.596, 19.352], [0.966, 3.28, 19.831], [6.902, 4.823, 11.25], [7.99, 8.576, 19.725], [9.687, 2.0, 21.677], [4.442, 9.731, 23.444], [6.18, 8.739, 17.746], [4.439, 4.478, 23.433], [0.709, 6.931, 16.26], [2.746, 8.568, 17.771], [5.096, 3.85, 17.576], [4.629, 7.248, 18.308], [9.688, 4.527, 21.475], [6.186, 1.999, 21.676], [7.936, 3.114, 21.958], [2.688, 7.253, 21.68], [4.364, 3.3, 19.903], [4.525, 1.628, 17.187], [2.688, 0.529, 23.07], [4.877, 6.266, 16.245], [0.938, 6.919, 23.491], [9.935, 3.486, 17.77], [9.75, 8.983, 17.632], [6.57, 5.683, 15.639], [2.865, 7.984, 15.251], [1.064, 5.767, 19.593], [0.799, 5.737, 14.846], [4.384, 8.606, 19.806], [3.168, 8.401, 11.79], [2.588, 5.373, 15.09], [9.467, 6.359, 18.413], [2.397, 1.329, 14.671], [8.129, 1.976, 14.603], [8.912, 9.65, 14.982], [6.614, -0.159, 15.216], [8.125, 0.665, 19.398], [10.232, 9.997, 16.028], [4.376, 0.333, 15.678], [9.943, 8.758, 12.941], [1.153, 9.667, 15.041], [3.626, 4.54, 16.392]]}, "run_times": ["melt and quench of 2 cells with the learned potential PET-MAD, 64 runs (164 atoms): 2,207 to 5,026 s each on 4 vCPUs (AMD EPYC, Intel Xeon).", "r²SCAN relaxation, 128 runs (164 atoms): 118 to 1,129 s each on 16 vCPUs (AMD EPYC, Intel Xeon).", "HSE06 single point, 4 runs (164 atoms): 443 to 894 s each on 16 vCPUs (AMD EPYC, Intel Xeon)."]}